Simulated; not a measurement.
{"formula": "Hf4ZrRh5", "space_group": "P4/mmm", "property": "Bader charges", "method": {"name": "r²SCAN, with Bader's analysis of the density", "program": "our DFT code", "known_error": "In our tests on over 100 crystals, our DFT code's and VASP's mean charges of an element differed by 0.01 e in the median, and by about 0.3 e at most, in perchlorates, where our DFT code's match a calculation with all the electrons."}, "notes": ["A Bader charge is not an oxidation state: in a salt it's usually smaller, and in an alloy it also counts how the atoms share the space.", "Our own script averages the atoms' charges, and gives any maximum of the density on a bond between two like atoms of a non-metal or metalloid to those atoms.", "Electrons between the atoms, as in an electride, count as an atom's unless the density has a maximum there.", "The values leave out spin–orbit coupling."], "values": {"mean_charges_e": {"Hf": 1.62, "Zr": 1.49, "Rh": -1.6}, "mean_basin_volumes_Å3": {"Hf": 13.1, "Zr": 14.8, "Rh": 21.3}}, "structure": {"cell": {"a": 3.231, "c": 16.618}, "sites": [["Hf", "2g", 0, 0, 0.2036], ["Hf", "2g", 0, 0, 0.402], ["Zr", "1a", 0, 0, 0], ["Rh", "1d", 0.5, 0.5, 0.5], ["Rh", "2h", 0.5, 0.5, 0.112], ["Rh", "2h", 0.5, 0.5, 0.3056]], "relaxed_in": "r²SCAN", "starting_structure": "a calculated one from the Alexandria database"}, "ground_state": {"method": "r²SCAN", "program": "our DFT code", "energy_above_hull_meV_per_atom": 74, "magnetic_order": "none"}, "run_times": {"this_property": ["Our DFT code, r²SCAN single point with Bader charges (10 atoms, 484 k-points): 58 s on 4 vCPUs (Intel Xeon)."]}}